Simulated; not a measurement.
{"formula": "TlPuSiS4", "space_group": "P-1", "property": "relaxed structure and formation energy", "method": {"name": "r²SCAN+rVV10", "program": "dft", "known_error": "On compounds of Pa to Cm in our tests, with or without rVV10, it missed over 50 measured formation enthalpies by 0.07 to 0.08 eV per atom and 147 volumes by 2.2% on average."}, "notes": ["A learned potential took the relaxation's first steps, and DFT finished it. No distortion of lower symmetry was looked for, except any that an order of spins or orbitals brings, so the crystal may be unstable against one.", "The values with spin–orbit coupling rest on a further run, with no atom moved and the spins started along c. All the others leave it out. With Pa to Cm we haven't tested the coupling's effect on the formation energy against measurement, and it can differ much between functionals and between programs.", "The hull is built from a list of measured and predicted phases of these elements, in the same method. Most of those were relaxed by a learned potential and then loosely by DFT, which in a few left the potential's cell as it was.", "In our tests the cohesive energies of Th to Cm missed by up to 1 eV per atom.", "Without spin–orbit coupling, which lowers free atoms of Tl, Pb, Bi and Po, the cohesive energy is too high.", "The density takes Pu's mass number as 244.", "A label such as S1 counts that element's sites, in the structure's order.", "Our list of phases has no other structure of this formula, so none was compared.", "A partly filled 5f shell has several states in r²SCAN, and a calculation can end in one that is up to 0.1 eV per atom above the lowest, with another gap and another ranking of the magnetic orders. An order of the 5f electrons can distort a crystal far more here than it really does: in our tests it strained a cubic one by 3.5%.", "The moments on plutonium are the spins alone, without the orbital moment, which opposes the spin and is usually as large or larger. The real moments on plutonium, and their order, may be quite different, or they may vanish. With five 5f electrons plutonium's real moment is about 1 μB at most, and with six it is zero, so a larger spin here doesn't mean a larger real moment.", "Plutonium has no stable isotope, so this crystal is radioactive.", "With spin–orbit coupling a gap in r²SCAN+rVV10 is usually too narrow, so it needn't be nearer the real one than the gap without.", "r²SCAN+rVV10 can choose the wrong magnetic order, or give one to a crystal that really has none."], "caution": "Some of these results are doubtful; see the notes after them.", "values": {"formation_energy_eV_per_atom": -1.257, "energy_above_hull_meV_per_atom": 0, "cohesive_energy_eV_per_atom": 4.57, "band_gap_eV": 0.78, "gap_is_direct": false, "least_direct_gap_eV": 0.8, "density_g_per_cm3": 5.82, "volume_Å3_per_atom": 24.65, "magnetic_order": "ferromagnetic", "kind_of_order_is_decided_in_this_method": false, "net_moment_μB_per_formula_unit": 5.0, "formation_energy_with_spin_orbit_eV_per_atom": -1.219, "band_gap_with_spin_orbit_eV": 0.61, "dimensions_of_bonding": 3, "is_polar": false, "nearest_neighbours_Å": {"Si–S": 2.1, "Pu–S": 2.82, "Tl–S": 3.21}, "neighbours": {"Tl": "8 S at 3.21 to 3.52 Å [1 more S at 4.21 Å]", "Pu": "7 S at 2.82 to 3.00 Å", "Si": "4 S (1 at 2.10, 2 at 2.12 and 1 at 2.14 Å) [SiS₄ tetrahedron, angles 103 to 114°]", "S1": "1 Si at 2.10 Å, 1 Pu at 2.82 Å and 3 Tl (1 at 3.27, 1 at 3.39 and 1 at 3.52 Å)", "S2": "1 Si at 2.14 Å, 2 Pu at 2.83 and 3.00 Å and 1 Tl at 3.21 Å", "S3 and S4": "1 Si at 2.12 Å, 2 Pu at 2.87 to 2.93 Å and 2 Tl at 3.25 to 3.35 Å"}, "shortest_distances_of_other_pairs_Å": {"Pu–Si": 3.42, "Tl–Si": 3.74}, "lowest_mixture_of_other_formulas": [{"formula": "Tl2Si2S5", "space_group": "C2/c", "share_of_atoms": 0.643, "formation_energy_eV_per_atom": -0.734, "structure_is_from": "OQMD"}, {"formula": "Pu2S3", "space_group": "Pnma", "share_of_atoms": 0.357, "formation_energy_eV_per_atom": -2.157, "structure_is_by_analogy": true}], "energy_above_that_mixture_meV_per_atom": -15}, "structure": {"cell": {"a": 6.473, "b": 6.574, "c": 8.565, "alpha": 89.39, "beta": 71.95, "gamma": 84.98}, "sites": [["Tl", "2i", 0.2355, 0.2483, 0.0652], ["Pu", "2i", 0.2647, 0.2872, 0.5524], ["Si", "2i", 0.2853, 0.7506, 0.3153], ["S", "2i", 0.0857, 0.7696, 0.1629], ["S", "2i", 0.0954, 0.7287, 0.5673], ["S", "2i", 0.4854, 0.5108, 0.7345], ["S", "2i", 0.4871, 0.9942, 0.2898]], "relaxed_in": "r²SCAN+rVV10", "before_relaxation": {"source": "a calculated one from the Alexandria database", "space_group": "P2_1/m", "cell": {"a": 6.524, "b": 6.531, "c": 8.784, "beta": 107.09}, "sites": [["Tl", "2e", 0.2409, 0.25, 0.4316], ["Pu", "2e", 0.2651, 0.25, 0.9449], ["Si", "2e", 0.7191, 0.25, 0.825], ["S", "2e", 0.9097, 0.25, 0.0683], ["S", "2e", 0.9107, 0.25, 0.6683], ["S", "4f", 0.4963, 0.0038, 0.2118]]}}, "notes_on_the_results": {"notes": ["One compound that might be among its lowest competing phases, Pu₄Si₃S₁₂ (structure by analogy, space group R3c, with 38 atoms in its primitive cell), went uncalculated, so the energy above the hull may be too low.", "The crystal's relaxation began in space group P2_1/m with 14 atoms in the primitive cell, and didn't keep that symmetry.", "Through its 8 S, Tl shares faces with 2 Pu, edges with 4 Tl, 1 Pu and 3 Si, and corners with 2 Tl, 5 Pu and 2 Si. Through its 7 S, Pu shares faces with 2 Tl, edges with 1 Tl, 3 Pu and 3 Si, and corners with 5 Tl and 1 Si. Through its 4 S, Si shares edges with 3 Tl and 3 Pu, and corners with 2 Tl and 1 Pu.", "The formation energy is relative to hcp Tl, distorted δ-Pu (not its usual form, antiferromagnetic in r²SCAN+rVV10, unlike the real metal), diamond Si and orthorhombic S₈.", "The magnetic order is undecided, since an order that lay near or below parallel spins in rougher runs has no final run on this structure.", "The band gap is indirect, from the zone-boundary point k = (0.5, 0, 0.5) to Γ. Both edges of the gap belong to the majority spin. The least direct gap within one spin lies at Γ. r²SCAN puts the filled 5f levels of plutonium too high and the empty ones too low, so the real gap may be much wider than r²SCAN's. Here k is in the reciprocal axes of the conventional cell.", "Spin–orbit coupling changes the gap by at most a third, and on average narrows the direct gaps by under a third of the least one, so the bands are taken not to be inverted by it."]}, "run_times": {"relaxation_and_ground_state": ["The learned potential PET-OMat, first guess at the structure, which DFT may not use (14 atoms): 8 s on 4 vCPUs (Intel Xeon).", "r²SCAN+rVV10 single point, 4 runs (14 atoms, spin-polarised): from 56 s (36 k-points, light settings) to 2.2 min (30 k-points) on 4 vCPUs (Intel Xeon), summing to 5.5 min.", "r²SCAN+rVV10 single point, 15 runs (spin-polarised): from 14 s (28 atoms, 18 k-points, light settings) to 3.1 min (14 atoms, 120 k-points) on 16 vCPUs, summing to 15 min.", "r²SCAN+rVV10 relaxation, 6 runs (spin-polarised): from 88 s (14 atoms, 120 k-points, 2 steps) to 44 min (28 atoms, 36 k-points, 24 steps) on 16 vCPUs, summing to 91 min.", "r²SCAN+rVV10 single point with band energies, 3 runs (14 atoms, spin-polarised): from 77 s (45 k-points, bands at 20 k-points) to 3.8 min (120 k-points, bands at 239 k-points) on 16 vCPUs (Intel Xeon), summing to 7.7 min.", "r²SCAN+rVV10+SOC single point with band energies, 2 runs (14 atoms, 45 k-points): 7.7 min (bands at 20 k-points) and 23 min (with a search for the band edges over many further k-points) on 16 vCPUs (Intel Xeon).", "Together these used 39 vCPU-hours."]}}